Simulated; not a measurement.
{"formula": "YbBr2", "space_group": "Pbcn", "property": "band gap under pressure", "method": {"name": "r²SCAN+rVV10, from cells of slightly less and more volume with the shape and atoms relaxed, at 0 K", "program": "dft", "known_error": "In our tests of r²SCAN on nine mostly stiff crystals without moments, the gap's dE/d ln V was on average 1.0 eV from the measured one and its dE/dP 7 meV per GPa, though a soft crystal's error per GPa can be many times that."}, "notes": ["The remaining notes are on the crystal's structure and ground state.", "A real form can lie above another if it is made at high pressure or temperature. DFT can also misrank two forms, as r²SCAN puts rutile above anatase, and hcp Co above bcc.", "r²SCAN binds trivalent Yb too weakly, by about 0.6 eV for each Yb atom beyond its usual error, and divalent YbCl₂ by 0.4, in our tests against measurement.", "r²SCAN puts ytterbium's filled 4f states too high, so the real gap may be much wider than r²SCAN's.", "With spin–orbit coupling a gap in r²SCAN+rVV10 is usually too narrow, so it needn't be nearer the real one than the gap without."], "caution": "Some of these results are doubtful; see the notes after them.", "values": {"gap_slope_with_pressure_meV_per_GPa": 97.4, "gap_slope_with_log_volume_eV": -2.92, "least_direct_gap_slope_with_log_volume_eV": -2.92, "hydrostatic_bulk_modulus_GPa": 30.0}, "structure": {"cell": {"a": 6.518, "b": 8.106, "c": 7.204}, "sites": [["Yb", "4c", 0, 0.1417, 0.25], ["Br", "8d", 0.2476, 0.1112, 0.5781]], "relaxed_in": "r²SCAN+rVV10", "starting_structure": "a calculated one from the Materials Project"}, "ground_state": {"method": "r²SCAN+rVV10", "program": "dft", "energy_above_hull_meV_per_atom": 15, "band_gap_eV": 0.98, "band_gap_with_spin_orbit_eV": 0.44, "magnetic_order": "none"}, "notes_on_the_results": {"notes": ["With 2% less and more volume (steps of 0.02 in ln V), and the shape and atoms relaxed, the pressure changes by +0.62 and −0.58 GPa, which is a bulk modulus of 30.0 GPa. Each 1% of volume changes a by 0.45%, b by 0.24% and c by 0.30%.", "The r²SCAN+rVV10 gap changes by +59 meV when squeezed and by −58 meV when stretched, so dE/d ln V is −2.92 eV and dE/dP is 97.4 meV per GPa.", "The gap stays direct, so the least direct gap has nearly the same slope.", "Spin–orbit coupling more than halves the gap in r²SCAN+rVV10, so these values, which leave it out, may be far off.", "The remaining notes are on the crystal's structure and ground state.", "The crystal lies 15 meV per atom above another structure of this formula, one built by analogy with a form of YbI₂, in space group P-3m1."]}, "run_times": {"this_property": ["r²SCAN+rVV10 relaxation in a fixed cell, 8 runs (12 atoms, 120 k-points): from 6 s (1 step) to 19 s (4 steps) on 16 vCPUs (AMD EPYC), summing to 2.0 min.", "r²SCAN+rVV10 single point with band energies, 3 runs (12 atoms, bands at 30 k-points): from 5 s to 10 s (both of those: 72 k-points) on 16 vCPUs (AMD EPYC), summing to 24 s.", "Together these used 38 vCPU-minutes."]}}